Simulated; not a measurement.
{"formula": "La5Sn2Sb2", "space_group": "Cmce", "property": "orbital make-up of the electronic states", "method": {"name": "r²SCAN+rVV10, with Löwdin's projections of the states", "program": "our DFT code", "known_error": "In our tests on 61 crystals, our DFT code and VASP agreed within 0.05 eV on a centre and 1 point on a share nine times in ten, but another choice of orbitals often changes a share by 10 to 60% of itself, and typically moves a centre by 0.1 eV, or by 0.3 for an early metal's d and 0.7 for a metal's p."}, "notes": ["Our DFT code projects the states on free atoms' orbitals, made orthogonal by Löwdin's method, and our own script averages over energy, so counts and shares are approximate.", "A shell's centre is the mean energy of the middle 80% of its filled states, over all its element's atoms, and its marks are the means around their 10% and 90% points. Its count includes its share of the bonds, so a formally empty shell has one too.", "Energies are from the Fermi level, and states are counted down to −12 eV, or −17 for La 5d, Sn 5s, Sn 5p, Sb 5s and Sb 5p. A shell may have gaps between its marks, so its centre is a mean and needn't be a level. Weight in a distant band can pull a mark far out, and the centre too.", "Densities of states are of both spins, and are converged to about 5%, except beside narrow peaks and in dips. Those at the Fermi level are averaged over about 0.1 eV, so beside a steep edge they take in its tail.", "The rest of the states lies in shells that aren't named, such as most elements' outer s, or in no orbital, as between the atoms. Most metals' empty p shells aren't projected on, so their neighbours' counts and shares take in part of that weight.", "The d shell of La is wide enough to take in part of the neighbours' states, so its weight in the filled states and at the Fermi level can be too high.", "The f shell of La is empty in the free atom, so its count is mixed in from other states, and its weight in the filled states and at the Fermi level depends much on the projection.", "These states are calculated without spin–orbit coupling, which would split Sb 5p and Sn 5p."], "caution": "The crystal's structure or ground state is in some doubt; see the notes after the results.", "structure": {"cell": {"a": 16.19, "b": 8.531, "c": 8.594}, "sites": [["La", "4a", 0, 0, 0], ["La", "16g", 0.1374, 0.1735, 0.3308], ["Sn", "8f", 0, 0.127, 0.6274], ["Sb", "8d", 0.2036, 0, 0]], "relaxed_in": "r²SCAN+rVV10", "starting_structure": "a calculated one from the Alexandria database"}, "values": {"filled_shells": {"La 5d": {"electrons_per_atom": 2.1, "centre_eV": -1.95, "lower_mark_eV": null, "upper_mark_eV": -0.2}, "La 4f": {"electrons_per_atom": 0.1, "centre_eV": -1.57, "lower_mark_eV": -4.0, "upper_mark_eV": -0.2}, "Sn 5s": {"electrons_per_atom": 1.3, "centre_eV": -7.12, "lower_mark_eV": -7.9, "upper_mark_eV": -5.6}, "Sn 5p": {"electrons_per_atom": 2.9, "centre_eV": -1.81, "lower_mark_eV": -3.3, "upper_mark_eV": -1.0}, "Sb 5s": {"electrons_per_atom": 1.5, "centre_eV": -9.23, "lower_mark_eV": -9.5, "upper_mark_eV": -8.8}, "Sb 5p": {"electrons_per_atom": 3.7, "centre_eV": -2.47, "lower_mark_eV": -3.4, "upper_mark_eV": -1.5}}, "states_at_the_fermi_level_per_eV_per_atom": 0.72, "mean_states_per_eV_per_atom_in_ranges_from_the_fermi_level": {"−1.5 to 0 eV": 0.57, "−0.3 to 0 eV": 0.69, "0 to 0.3 eV": 0.87, "0 to 1.5 eV": 1.13}, "shares_at_the_fermi_level_percent": {"La 5d": 83, "La 4f": 6, "Sn 5p": 4, "Sb 5p": 2, "the rest": 5}, "states_at_the_fermi_level_per_eV_per_atom_of_its_element": {"La 5d": 1.07, "La 4f": 0.074, "Sn 5s": 0.008, "Sn 5p": 0.12, "Sb 5s": 0.009, "Sb 5p": 0.076}}, "ground_state": {"method": "r²SCAN+rVV10", "program": "our DFT code", "energy_above_hull_meV_per_atom": 0, "magnetic_order": "ferromagnetic"}, "notes_on_the_results": {"notes": ["Part of La 5d lies far down, among the s bands, which pull its lower mark down to −6.0 eV, so that isn't given as a value.", "Within 1.5 eV of the Fermi level the density of states, per eV and atom and averaged over about 0.1 eV, is highest (2.90) at the upper end of that range. Within 1.5 eV of the Fermi level it is lowest (0.021) at −0.65 eV.", "The remaining notes are on the crystal's structure and ground state.", "DFT often gives a metal weak moments that the real one lacks, so this one's may not be real."]}, "run_times": {"this_property": ["Our DFT code, r²SCAN+rVV10 single point with density of states (18 atoms, 100 k-points, 648-point k-mesh for the density of states, spin-polarised): 3.8 min on 16 vCPUs (AMD EPYC)."]}}